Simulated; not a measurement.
{"material": "amorphous Zn₀.₈Mg₀.₂O₁ on GaN", "family": "amorphous insulators on GaN and silicon carbide", "design": {"channel": "GaN", "host": "Zn", "guest": "Mg", "share": 0.2, "nitrogen": 0}, "what": "one cell of amorphous Zn₀.₈Mg₀.₂O₁", "formula": "Mg14Zn56O70", "method": "Quenched from the melt with the learned potential PET-MAD, which also gave the vibrations, and relaxed with its cell in r²SCAN (our DFT code). The gap with vibrations is from one snapshot, so its difference from the gap at rest is noisy. A gap is at Γ. It passes over one filled level for every 20 anions, and up to as many empty ones that are spread over fewer than ten atoms. The optical permittivity is from r²SCAN in VASP.", "check_against_measurements": {"summary": "Barriers for holes were compared with 18 photoemission values from three groups, mostly of simple oxides on GaN. A change of insulator within one group's values was 0.63 eV off, against 1.03 eV for predicting no change, but among the metal oxides alone it was hardly better than predicting no change. Barriers for electrons failed the same check (1.6 eV off, no better than no change), and oxynitrides, the interface's own dipole and the other properties are unchecked.", "properties": {"barrier for holes": {"bar": "missed, with an error in a change of 0.63 eV, where 0.5 was allowed and predicting no change gives 1.03", "least_change_taken_as_resolved": "0.65 eV"}}, "failed": {"barrier for electrons": "an error in a change of 1.63 eV, against a bar of 0.50 and 1.60 for predicting no change"}}, "known_limit": "Against 12 measured cases on GaN and SiC, ten of this method's conduction edges were within about 0.8 eV, as often high as low. MgO's was about 3 eV too low, and that of an oxide of Al and Ti 1.5 eV too high. So a change in the barrier for electrons between insulators was no better than predicting none.", "caveats": ["By our own rule, a cell is partly crystallised if its cations' strongest Bragg peak is over half a perfect crystal's. Glassy ones have 0.15 to 0.4 of it, and some lie between.", "The hybrid's gaps of these glasses can miss those of real films by about 2 eV either way. Silica's is 9.9 eV against a measured 8.9 (Afanas'ev and Stesmans, 2000), and MgO's barriers on GaN are 2.3 eV for holes and 0.1 for electrons, against a measured 1.2 and 2.8 (Supardan and colleagues, 2019)."], "quench_ps": 15.3, "partly_crystallised": false, "density_g_cm3": 4.726, "optical_permittivity_zz": 3.799, "gap_ev": {"r2scan": 1.631, "hse06": 2.8, "dielectric_dependent_pbe0": 3.653, "dielectric_dependent_pbe0_with_vibrations": 3.469}, "cations": {"Mg": {"anions_around": 4.214, "median_bond_angstrom": 2.005}, "Zn": {"anions_around": 3.929, "median_bond_angstrom": 1.988}}, "largest_force_left_ev_angstrom": 0.036, "structure_from_learned_potential": {"lattice_angstrom": [[12.227, 0.0, 0.0], [0.0, 12.227, 0.0], [0.0, 0.0, 12.227]], "sites_fractional": [["O", 0.7702, 0.2917, 0.5334], ["Zn", 0.8413, 0.4433, 0.5739], ["Zn", 0.128, 0.0936, 0.0927], ["Mg", 0.5316, 0.2313, 0.2025], ["Zn", 0.6512, 0.4956, 0.4504], ["Zn", 0.8629, 0.4703, 0.0037], ["Mg", 0.1907, 0.9308, 0.93], ["Zn", 0.0877, 0.5538, 0.5451], ["O", 0.2657, 0.0967, 0.5046], ["O", 0.3854, 0.5464, 0.3252], ["O", 0.82, 0.8563, 0.4898], ["O", 0.9634, 0.4785, 0.4731], ["O", 0.1305, 0.9314, 0.0973], ["O", 0.2432, 0.836, 0.3184], ["Zn", 0.2293, 0.2397, 0.563], ["Zn", 0.5449, 0.0775, 0.7576], ["Zn", 0.7074, 0.1901, 0.6476], ["Zn", 0.2981, 0.4382, 0.6313], ["O", 0.2384, 0.9645, 0.7495], ["O", 0.6448, 0.8109, 0.7024], ["Zn", 0.9721, 0.1239, 0.2812], ["Mg", 0.2715, 0.3147, 0.2], ["O", 0.1591, 0.7011, 0.6663], ["O", 0.8895, 0.9735, 0.957], ["Zn", 0.1735, 0.5853, 0.7726], ["Mg", 0.5609, 0.0147, 0.5138], ["O", 0.2568, 0.5629, 0.895], ["O", 0.1144, 0.0532, 0.3202], ["O", 0.3784, 0.559, 0.6818], ["Zn", 0.7092, 0.2922, 0.0376], ["Zn", 0.4487, 0.397, 0.0344], ["Mg", 0.4263, 0.2529, 0.8029], ["O", 0.3416, 0.3456, 0.5137], ["O", 0.4164, 0.7896, 0.7512], ["Zn", 0.9048, 0.8572, 0.8398], ["O", 0.3426, 0.818, 0.5296], ["Zn", 0.9713, 0.8765, 0.5218], ["O", 0.7072, 0.0421, 0.5713], ["O", 0.749, 0.3829, 0.9052], ["O", 0.4638, 0.9921, 0.6455], ["O", 0.9424, 0.5842, 0.2504], ["Zn", 0.6134, 0.4306, 0.8603], ["O", 0.7451, 0.744, 0.2901], ["O", 0.0687, 0.1726, 0.7329], ["Zn", 0.8408, 0.6719, 0.164], ["Zn", 0.4876, 0.9737, 0.1969], ["O", 0.5692, 0.8501, 0.4667], ["O", 0.0668, 0.8432, 0.8765], ["Mg", 0.1937, 0.7845, 0.4656], ["Zn", 0.5465, 0.7117, 0.7921], ["O", 0.7551, 0.5942, 0.4983], ["Zn", 0.4167, 0.8546, 0.3857], ["Zn", 0.8079, 0.0204, 0.4524], ["Zn", 0.4225, 0.7931, 0.0062], ["O", 0.5789, 0.3597, 0.1101], ["O", 0.3456, 0.9237, 0.9718], ["O", 0.919, 0.2272, 0.9303], ["Zn", 0.7371, 0.0754, 0.1953], ["Zn", 0.0508, 0.491, 0.1735], ["Zn", 0.3875, 0.939, 0.8127], ["O", 0.9271, 0.2626, 0.3473], ["Mg", 0.3019, 0.9663, 0.5963], ["Zn", 0.0562, 0.3299, 0.6761], ["Zn", 0.3002, 0.7596, 0.2033], ["O", 0.417, 0.1065, 0.8623], ["Mg", 0.6126, 0.7729, 0.2037], ["O", 0.8192, 0.1555, 0.7521], ["O", 0.6579, 0.9318, 0.1361], ["O", 0.7295, 0.4575, 0.3124], ["Mg", 0.2389, 0.5678, 0.0501], ["O", 0.8442, 0.0195, 0.2991], ["O", 0.5607, 0.235, 0.7086], ["Zn", 0.9432, 0.0749, 0.6871], ["Zn", 0.0574, 0.6832, 0.2995], ["O", 0.9006, 0.8152, 0.1348], ["Zn", 0.0506, 0.3625, 0.3889], ["Mg", 0.8071, 0.1007, 0.9105], ["O", 0.8218, 0.3598, 0.1253], ["Zn", 0.109, 0.0553, 0.4804], ["O", 0.7692, 0.5806, 0.058], ["Mg", 0.35, 0.0882, 0.0112], ["O", 0.1438, 0.4667, 0.6648], ["O", 0.9999, 0.1613, 0.1348], ["O", 0.4013, 0.2744, 0.292], ["Zn", 0.4357, 0.576, 0.1813], ["O", 0.5261, 0.1643, 0.4814], ["O", 0.1828, 0.0968, 0.933], ["O", 0.7845, 0.7805, 0.9152], ["O", 0.2984, 0.2562, 0.71], ["Zn", 0.6522, 0.6579, 0.986], ["Zn", 0.2652, 0.0637, 0.2716], ["Zn", 0.117, 0.8487, 0.7202], ["O", 0.4044, 0.0161, 0.3308], ["O", 0.6512, 0.0238, 0.8632], ["O", 0.9143, 0.9147, 0.6936], ["Zn", 0.6705, 0.8691, 0.8528], ["Zn", 0.8533, 0.5485, 0.373], ["Zn", 0.864, 0.8567, 0.2907], ["O", 0.5638, 0.7868, 0.9478], ["O", 0.2652, 0.1585, 0.1421], ["Zn", 0.6731, 0.4928, 0.1678], ["Zn", 0.7983, 0.3153, 0.2737], ["Zn", 0.7032, 0.7521, 0.4479], ["Zn", 0.2277, 0.1261, 0.7717], ["O", 0.5624, 0.5772, 0.865], ["O", 0.5547, 0.3853, 0.4703], ["Zn", 0.047, 0.1604, 0.8922], ["Zn", 0.8536, 0.3058, 0.8086], ["Zn", 0.4192, 0.4069, 0.3841], ["Zn", 0.1091, 0.9033, 0.2539], ["O", 0.122, 0.9037, 0.5557], ["O", 0.0793, 0.2741, 0.522], ["Zn", 0.7606, 0.8975, 0.6383], ["O", 0.1508, 0.4012, 0.2757], ["Zn", 0.6493, 0.2545, 0.4278], ["O", 0.1517, 0.6321, 0.4271], ["Zn", 0.3886, 0.1595, 0.4068], ["Zn", 0.5979, 0.0461, 0.0094], ["O", 0.3502, 0.6809, 0.0835], ["Mg", 0.92, 0.2304, 0.5032], ["Zn", 0.4001, 0.5336, 0.838], ["Zn", 0.5055, 0.8343, 0.6155], ["O", 0.4636, 0.8232, 0.2313], ["O", 0.1597, 0.6183, 0.1861], ["Zn", 0.9611, 0.2933, 0.0716], ["O", 0.9503, 0.0728, 0.521], ["O", 0.0151, 0.4405, 0.0321], ["Mg", 0.9993, 0.8784, 0.028], ["O", 0.011, 0.8244, 0.3543], ["Zn", 0.7821, 0.8824, 0.0446], ["O", 0.5787, 0.6223, 0.1438], ["Mg", 0.4826, 0.2858, 0.5763], ["O", 0.7245, 0.1385, 0.0483], ["O", 0.4613, 0.3838, 0.881], ["O", 0.328, 0.4431, 0.1122], ["Zn", 0.3223, 0.7044, 0.6516], ["O", 0.4871, 0.1012, 0.1062], ["O", 0.6732, 0.2029, 0.2795], ["O", 0.9145, 0.3954, 0.7008], ["Zn", 0.2305, 0.5412, 0.3169]]}, "structure_after_r2scan": {"lattice_angstrom": [[12.817, 0.179, 0.182], [0.179, 11.633, 0.003], [0.182, 0.003, 12.073]], "sites_fractional": [["O", 0.7398, 0.3023, 0.5259], ["Zn", 0.8729, 0.5006, 0.5865], ["Zn", 0.1426, 0.0952, 0.0989], ["Mg", 0.5408, 0.233, 0.1957], ["Zn", 0.6797, 0.4716, 0.4752], ["Zn", 0.8798, 0.4869, 0.0383], ["Mg", 0.1938, 0.9202, 0.9267], ["Zn", 0.1047, 0.5744, 0.5526], ["O", 0.2803, 0.0875, 0.4702], ["O", 0.3788, 0.567, 0.3314], ["O", 0.8206, 0.8582, 0.4804], ["O", 0.9835, 0.5066, 0.4708], ["O", 0.1329, 0.907, 0.0978], ["O", 0.2366, 0.8725, 0.3028], ["Zn", 0.244, 0.2341, 0.5405], ["Zn", 0.5456, 0.078, 0.7617], ["Zn", 0.6902, 0.1932, 0.6416], ["Zn", 0.2804, 0.4222, 0.6475], ["O", 0.2473, 0.963, 0.7382], ["O", 0.6547, 0.7957, 0.7087], ["Zn", 0.9653, 0.1394, 0.2819], ["Mg", 0.2792, 0.3018, 0.2091], ["O", 0.1683, 0.6981, 0.6599], ["O", 0.9067, 0.9917, 0.9406], ["Zn", 0.1782, 0.5879, 0.7788], ["Mg", 0.5576, 0.0128, 0.5011], ["O", 0.2587, 0.5811, 0.9004], ["O", 0.0962, 0.0679, 0.3302], ["O", 0.3692, 0.543, 0.6849], ["Zn", 0.712, 0.3059, 0.0239], ["Zn", 0.4491, 0.4035, 0.0495], ["Mg", 0.3996, 0.2441, 0.8051], ["O", 0.343, 0.3533, 0.5135], ["O", 0.4249, 0.7798, 0.7472], ["Zn", 0.9191, 0.8566, 0.8292], ["O", 0.3389, 0.8165, 0.5213], ["Zn", 0.9662, 0.8749, 0.5191], ["O", 0.6934, 0.0379, 0.5672], ["O", 0.7204, 0.3717, 0.8781], ["O", 0.4694, 0.9935, 0.6465], ["O", 0.9482, 0.5801, 0.2401], ["Zn", 0.5827, 0.3835, 0.8328], ["O", 0.7544, 0.736, 0.2894], ["O", 0.0515, 0.1553, 0.7347], ["Zn", 0.8474, 0.677, 0.1591], ["Zn", 0.5021, 0.9676, 0.2168], ["O", 0.5786, 0.8255, 0.4803], ["O", 0.0717, 0.8445, 0.865], ["Mg", 0.2005, 0.8052, 0.4519], ["Zn", 0.5509, 0.6978, 0.7951], ["O", 0.7722, 0.5927, 0.5113], ["Zn", 0.4415, 0.829, 0.399], ["Zn", 0.8018, 0.0334, 0.4531], ["Zn", 0.4326, 0.7873, 0.0021], ["O", 0.5821, 0.3671, 0.1064], ["O", 0.3386, 0.9128, 0.9719], ["O", 0.9065, 0.2349, 0.9158], ["Zn", 0.7419, 0.0783, 0.1905], ["Zn", 0.0679, 0.4821, 0.173], ["Zn", 0.3857, 0.9374, 0.8102], ["O", 0.9248, 0.2843, 0.3576], ["Mg", 0.3232, 0.9747, 0.5881], ["Zn", 0.0598, 0.3147, 0.6746], ["Zn", 0.2373, 0.788, 0.1633], ["O", 0.4212, 0.0956, 0.8703], ["Mg", 0.6314, 0.7689, 0.1993], ["O", 0.8009, 0.1576, 0.7413], ["O", 0.6697, 0.9265, 0.1345], ["O", 0.7374, 0.4647, 0.3187], ["Mg", 0.255, 0.5675, 0.057], ["O", 0.8424, 0.0316, 0.2975], ["O", 0.5465, 0.2548, 0.7186], ["Zn", 0.9255, 0.0756, 0.6835], ["Zn", 0.0522, 0.6729, 0.3096], ["O", 0.9051, 0.8268, 0.1332], ["Zn", 0.0551, 0.3651, 0.397], ["Mg", 0.7946, 0.1077, 0.8995], ["O", 0.8222, 0.352, 0.1207], ["Zn", 0.0822, 0.0811, 0.4917], ["O", 0.7655, 0.5846, 0.062], ["Mg", 0.3654, 0.0718, 0.027], ["O", 0.132, 0.4635, 0.6748], ["O", 0.0044, 0.1449, 0.1269], ["O", 0.4143, 0.2793, 0.2876], ["Zn", 0.4407, 0.6441, 0.2112], ["O", 0.5238, 0.1776, 0.497], ["O", 0.161, 0.0885, 0.9335], ["O", 0.8056, 0.7892, 0.9114], ["O", 0.2801, 0.2481, 0.7074], ["Zn", 0.6321, 0.6178, 0.9887], ["Zn", 0.2525, 0.0424, 0.3091], ["Zn", 0.1272, 0.8575, 0.7063], ["O", 0.4662, 0.0015, 0.3676], ["O", 0.6514, 0.0209, 0.861], ["O", 0.9038, 0.9068, 0.6804], ["Zn", 0.6801, 0.856, 0.8569], ["Zn", 0.8589, 0.5507, 0.366], ["Zn", 0.8607, 0.8601, 0.2965], ["O", 0.5713, 0.7755, 0.9492], ["O", 0.2726, 0.1309, 0.1636], ["Zn", 0.6678, 0.4902, 0.1815], ["Zn", 0.7993, 0.3143, 0.2742], ["Zn", 0.7118, 0.7448, 0.4507], ["Zn", 0.1986, 0.1238, 0.7741], ["O", 0.5522, 0.5538, 0.8646], ["O", 0.5499, 0.4098, 0.4669], ["Zn", 0.0128, 0.117, 0.899], ["Zn", 0.8401, 0.3147, 0.7939], ["Zn", 0.4237, 0.4216, 0.3822], ["Zn", 0.085, 0.9185, 0.2591], ["O", 0.1089, 0.916, 0.5497], ["O", 0.0944, 0.2563, 0.5183], ["Zn", 0.7566, 0.8932, 0.6337], ["O", 0.1579, 0.399, 0.2821], ["Zn", 0.6332, 0.2575, 0.4213], ["O", 0.1593, 0.6462, 0.4217], ["Zn", 0.4107, 0.1575, 0.3966], ["Zn", 0.6037, 0.0395, 0.0123], ["O", 0.3473, 0.6952, 0.0932], ["Mg", 0.8905, 0.2616, 0.5188], ["Zn", 0.394, 0.5286, 0.8436], ["Zn", 0.5238, 0.8306, 0.6289], ["O", 0.487, 0.8067, 0.2462], ["O", 0.1597, 0.6276, 0.182], ["Zn", 0.9564, 0.2804, 0.0578], ["O", 0.9265, 0.0952, 0.5216], ["O", 0.0181, 0.4341, 0.0359], ["Mg", 0.0028, 0.8843, 0.0223], ["O", 0.002, 0.8239, 0.3548], ["Zn", 0.793, 0.8865, 0.0404], ["O", 0.5779, 0.6194, 0.1452], ["Mg", 0.4823, 0.3142, 0.5786], ["O", 0.7206, 0.1398, 0.044], ["O", 0.4373, 0.371, 0.8931], ["O", 0.3157, 0.424, 0.1083], ["Zn", 0.3312, 0.6986, 0.6412], ["O", 0.4936, 0.091, 0.1133], ["O", 0.6727, 0.2088, 0.2756], ["O", 0.9111, 0.3661, 0.6598], ["Zn", 0.2359, 0.5462, 0.3108]]}, "run_times": ["r²SCAN and HSE06 on the channel's crystal in our DFT code (4 atoms): 11 s on 16 vCPUs (Intel Xeon).", "melt, quench and vibrations of the glass with PET-MAD, 6 runs (140 atoms): 1,102 to 3,442 s each on 4 vCPUs (AMD EPYC, Intel Xeon).", "r²SCAN relaxation of the glass in our DFT code, 6 runs (140 atoms): 348 to 850 s each on 16 vCPUs (Intel Xeon).", "levels of the glass in our DFT code, once with HSE06 and twice with dielectric-dependent PBE0, 6 runs (140 atoms): 818 to 3,682 s each on 16 vCPUs (Intel Xeon).", "melt and quench of the insulator on the channel with PET-MAD, 10 runs (327 atoms): 1,669 to 2,288 s each on 16 vCPUs (AMD EPYC).", "r²SCAN relaxation of the stack in our DFT code, 10 runs (417 atoms): 431 to 1,272 s each on 16 vCPUs (Intel Xeon)."]}